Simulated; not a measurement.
{"formula": "Na2In2SiS6", "space_group": "Cc", "property": "relaxed structure and ground state", "method": {"name": "AM05", "program": "VASP 6.6.1", "in_general": "The crystal is relaxed with density functional theory in VASP, a plane-wave PAW code, using AM05, a GGA functional, with spin. DFT starts from a learned potential's guess (PET-MAD or PET-OMat) where that lies near the starting structure, and from the starting structure too where the guess goes far. A few collinear magnetic orders are tried wherever a moment survives, and the relaxation keeps the starting symmetry unless such an order lowers it. All this is at 0 K, for perfectly ordered crystals, without zero-point energy, spin–orbit coupling, a Hubbard U or long-range dispersion forces. VASP gives the energies, forces and stresses, and our own optimiser moves the atoms and the cell, with the stress corrected for the finite cutoff."}, "values": {"volume_Å3_per_atom": 25.68, "density_g_per_cm3": 2.92, "band_gap_eV": 2.44, "least_direct_gap_eV": 2.44, "magnetic_order": "none"}, "structure": {"cell": {"a": 11.973, "b": 8.034, "c": 12.336, "beta": 107.76}, "sites": [["Na", "4a", 0, 0.0695, 0], ["Na", "4a", 0.221, 0.2906, 0.6854], ["In", "4a", 0.044, 0.4117, 0.3188], ["In", "4a", 0.3644, 0.0485, 0.019], ["Si", "4a", 0.3, 0.2117, 0.2617], ["S", "4a", 0.0245, 0.2811, 0.4911], ["S", "4a", 0.2263, 0.0059, 0.3241], ["S", "4a", 0.2267, 0.2263, 0.0821], ["S", "4a", 0.2574, 0.437, 0.3353], ["S", "4a", 0.4238, 0.2031, 0.6358], ["S", "4a", 0.4873, 0.2133, 0.3108]], "relaxed_in": "AM05", "starting_structure": "a measured one from the Crystallography Open Database", "before_relaxation": {"space_group": "Cc", "cell": {"a": 11.983, "b": 7.786, "c": 12.126, "beta": 108.15}, "sites": [["Na", "4a", 0, 0.0696, 0], ["Na", "4a", 0.2175, 0.3169, 0.661], ["In", "4a", 0.0348, 0.4168, 0.3085], ["In", "4a", 0.3516, 0.0585, 0.0054], ["Si", "4a", 0.2909, 0.22, 0.2539], ["S", "4a", 0.0159, 0.2791, 0.4813], ["S", "4a", 0.216, 0.0031, 0.3085], ["S", "4a", 0.2194, 0.2454, 0.0715], ["S", "4a", 0.2478, 0.4441, 0.3333], ["S", "4a", 0.4147, 0.1982, 0.623], ["S", "4a", 0.4765, 0.2237, 0.3024]]}}, "measured": ["Measured at an unlisted temperature: a = 11.983 Å, b = 7.786 Å, c = 12.126 Å and β = 108.15° (Yohannan and Vidyasagar, Journal of Solid State Chemistry, 2016; COD 1561502). The relaxed volume is 5.1% larger. In the measured cell, the relaxed fractional coordinates put every atom within 0.29 Å of its measured place."], "notes_on_the_results": {"notes": ["Relaxed Na₂In₂SiS₆: space group Cc, 22 atoms in the primitive cell, 25.68 Å³ per atom, 2.92 g/cm³", "Neighbours: Na1 has 5 S at 2.81 to 2.99 Å [distorted NaS₅ trigonal bipyramid]. Na2 has 5 S (4 at 2.77 to 2.92 and 1 at 3.59 Å) [distorted NaS₅ trigonal bipyramid; 1 more S at 4.09 Å]. In1 and In2 have 4 S at 2.44 to 2.51 Å [InS₄ tetrahedron, angles 95 to 117°]. Si has 4 S at 2.12 to 2.15 Å [SiS₄ tetrahedron, angles 104 to 115°]. S1 and S5 have 2 In at 2.44 to 2.46 Å (100 to 102° apart) and 2 Na at 2.77 to 2.84 Å. S2 and S3 have 1 Si at 2.12 to 2.13 Å, 1 In at 2.48 to 2.51 Å (Si–S–In 101 to 105°) and 1 Na at 2.88 to 2.92 Å. S4 has 1 Si at 2.15 Å, 1 In at 2.51 Å (Si–S–In 105°) and 2 Na at 2.81 and 2.99 Å. S6 has 1 Si at 2.14 Å, 1 In at 2.51 Å (Si–S–In 105°) and 2 Na at 2.88 and 3.59 Å. The shortest In–Si distance is 3.56 Å, Na–Si 3.63 Å, In–In 3.75 Å and Na–In 3.88 Å.", "DFT ends in this structure both from the starting structure and from a learned potential's guess.", "Elemental S couldn't be calculated in AM05, so there is no formation energy.", "Magnetism: no moments survive from a start with parallel spins.", "Band gap (AM05): 2.44 eV, direct, at Γ."]}, "run_times": {"this_calculation": ["The learned potential PET-MAD, first guess at the structure, which DFT may not use (22 atoms): 13 s on 4 vCPUs (AMD EPYC).", "VASP, AM05 single point, 3 runs (22 atoms): from 88 s (15 k-points, spin-polarised, light settings) to 3.5 min (48 k-points) on 32 vCPUs, summing to 7.3 min.", "The learned potential PET-OMat, finite-difference Hessian to precondition DFT's relaxation, 2 runs (22 atoms): 13 to 16 s each on 4 vCPUs (AMD EPYC).", "VASP, AM05 relaxation, 2 runs (22 atoms): 2.8 min (15 k-points, 3 steps) and 3.1 min (9 k-points, 5 steps) on 32 vCPUs (AMD EPYC).", "VASP, AM05 single point with band energies (22 atoms, 18 k-points, bands at 77 k-points): 8.1 min on 32 vCPUs (AMD EPYC).", "Together these used 11 vCPU-hours."]}}